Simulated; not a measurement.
{"material": "amorphous SiO₂/largely crystalline HfO₂ with an oxide layer of 50% Lu and 50% Sr", "family": "dipole layers between amorphous silica and largely crystalline hafnia", "design": {"dopant": "Sr", "codopant": "Lu", "share": 50}, "added_cations_1e14_per_cm2": {"Lu": 3.63, "Sr": 3.63}, "method": "Learned potentials made this structure. NEP89 quenched the two films, and PET-MAD relaxed them, and then, with every mass set to 25 u, melted the middle of the stack at 5000 K, held it at 3200 K for 4.5 ps, cooled it to 1400 K in 9 ps and then to 100 K, and relaxed it. r²SCAN at 500 eV (PAW, Γ point, dipole correction) then relaxed it for up to 12 steps, towards 0.12 eV/Å. Atoms tagged 0 stayed where the potentials put them, and those tagged 2 moved as one body. The undoped stacks' and crystalline oxides' values were calculated beforehand in the DFT code, with the same PAW files. A threshold shift is the vacuum step of a blank, which is the same stack with a layer of HfO₂, less this stack's.", "check_against_measurements": "This method missed its check: for six elements, differences between mean shifts were 0.32 V off, where 0.25 was allowed and predicting no change gives 0.44. That supports a large change's direction, and not its size. The other quantities are unchecked. No measured shift was compared for Lu. Measured with Sr alone, in other stacks: the most negative of five caps of unknown dose (Kirsch et al., Applied Physics Letters, 2008), whose shifts were 0.25 to 0.6 V in size (Sivasubramani et al., VLSI Symposium 2007).", "limits": "There is no silicon channel, gate metal or fixed charge, and the layer was put at the interface by hand. The potentials have no explicit long-range electrostatics. PET-MAD's energies favour large dipoles more than r²SCAN's do, so it probably exaggerates differences between layers. The slab's free faces can set its gap. The melt's height is fixed by an assumed volume for each oxide, which the added thickness mostly repeats.", "note": "This is one small glass. Its step scatters from glass to glass by 0.6 to 1.2 V, depending on the layer, so only the mean of many is a prediction. A state's shares are as the DFT code divides it among the atoms, and another division would give other shares.", "zero_of_the_shifts": "The blank only adds HfO₂ to HfO₂, which should shift nothing, yet its vacuum step lies 0.26 ± 0.05 V from that of the stack with no layer, for an unknown cause. So the zero of these shifts is unsure by about that much, and those from the blank were mostly more negative than the measured ones.", "threshold_shift_of_all_cells_V": {"mean": -0.801, "standard_error": 0.08, "cells": 128, "mean_from_the_stack_with_no_layer": -0.537}, "r2SCAN": {"vacuum_step_hafnia_less_silica_eV": -1.187, "slab_gap_eV": 4.095, "highest_filled_state_shares": {"O": 0.94, "Si": 0.05, "Hf": 0.0, "Sr": 0.01, "Lu": 0.0}, "lowest_empty_state_shares": {"O": 0.42, "Si": 0.0, "Hf": 0.58, "Sr": 0.0, "Lu": 0.0}, "threshold_shift_V": 0.221, "largest_force_left_eV_per_angstrom": 0.093, "dopants": {"Lu": {"effective_coordination_number": 5.63, "oxygen_bond_angstrom": 2.219, "share_of_its_oxygens_on_Si": 0.4, "share_of_its_oxygens_on_Hf": 0.65}, "Sr": {"effective_coordination_number": 5.98, "oxygen_bond_angstrom": 2.569, "share_of_its_oxygens_on_Si": 0.52, "share_of_its_oxygens_on_Hf": 0.52}}, "Si_O_Si_bridges": 42, "oxygens_on_one_Si": 12, "O_O_bonds": 0}, "HSE06_on_that_structure": {"vacuum_step_hafnia_less_silica_eV": -1.305, "slab_gap_eV": 5.199}, "structure_from_the_learned_potentials": {"cell_angstrom": [10.5, 10.5, 29.0], "elements": "O Si Si Si O O O Si O O O O O O O Si O O Si Si O O Si O O Si O O Si O Si O Si O Si O O O Si O O O O O Si Si O O O Si O O O O Si O O Si O O O O O Si O Si O Si Si Si O O O O Hf O O O Hf Hf O Hf O Hf Hf O O Hf O O O O Hf O O O O Hf Hf O O O Hf O O Hf O O O O Hf O Hf Hf O O Hf Hf Hf O O O O O O O O O Hf O O Hf Hf Hf Hf O O O O Hf O O O O O Sr O Sr O O Lu Lu Lu O Sr O O O O Lu O Sr", "tags": "000101011001010100111011011100010111100000010000100101010111101011000101121212111112222212121112122222221121222112121211212212111121221211222111111111111111111111", "positions_angstrom": [[7.743, 0.365, 5.712], [9.655, 6.299, 8.33], [7.18, 1.645, 6.587], [8.447, 5.893, 11.091], [1.966, 5.513, 5.914], [2.697, 3.842, 9.858], [10.245, 7.582, 7.545], [2.43, 9.18, 10.466], [1.252, 10.323, 10.986], [6.762, 8.245, 5.517], [7.498, 1.3, 8.165], [9.41, 0.77, 10.58], [8.402, 5.485, 7.68], [8.529, 0.264, 15.69], [0.429, 5.288, 8.252], [8.306, 10.48, 11.451], [3.124, 0.401, 6.938], [3.268, 7.054, 7.676], [4.08, 6.483, 13.839], [1.813, 3.698, 11.196], [6.937, 6.391, 10.749], [9.973, 4.476, 5.96], [5.46, 5.903, 11.145], [5.33, 6.439, 17.274], [5.882, 6.712, 7.505], [1.646, 6.673, 11.851], [8.685, 6.641, 12.602], [7.206, 10.032, 10.303], [1.796, 0.036, 7.808], [5.55, 1.588, 6.387], [4.544, 6.226, 8.263], [2.63, 6.433, 13.128], [3.195, 3.532, 8.354], [9.322, 6.608, 9.888], [6.37, 1.413, 13.688], [6.107, 0.427, 14.974], [4.89, 1.32, 13.006], [1.057, 1.199, 8.702], [6.973, 10.341, 8.714], [4.412, 6.795, 5.378], [4.245, 4.676, 7.88], [9.366, 8.758, 5.526], [4.045, 2.17, 8.463], [5.238, 4.394, 11.546], [7.913, 9.271, 6.106], [8.308, 4.665, 6.283], [7.144, 5.593, 5.479], [2.264, 9.379, 8.854], [2.602, 3.164, 12.498], [2.872, 6.86, 6.098], [5.365, 10.351, 8.356], [4.597, 6.404, 9.863], [7.734, 9.245, 7.755], [3.628, 9.605, 11.427], [6.051, 6.814, 5.893], [0.723, 2.491, 10.975], [7.751, 3.126, 6.257], [9.587, 7.928, 13.02], [4.428, 5.128, 14.648], [4.492, 2.666, 18.455], [5.088, 6.771, 12.537], [1.903, 3.441, 7.342], [8.639, 4.379, 11.424], [0.908, 4.65, 6.82], [1.156, 5.177, 11.45], [7.164, 9.961, 15.794], [0.64, 10.018, 6.837], [0.274, 8.526, 6.346], [4.538, 0.976, 7.505], [0.476, 1.076, 10.239], [1.712, 7.989, 5.708], [7.452, 0.765, 12.605], [2.849, 9.92, 15.174], [2.213, 5.933, 21.801], [10.3, 2.044, 19.07], [10.186, 2.438, 21.594], [10.079, 3.1, 17.287], [2.214, 9.434, 21.804], [1.767, 5.668, 18.907], [5.39, 9.693, 18.971], [1.802, 9.801, 17.57], [8.579, 4.555, 17.765], [4.275, 7.746, 14.806], [3.68, 9.432, 23.201], [6.344, 0.69, 22.099], [7.459, 2.441, 21.802], [4.932, 5.939, 21.617], [6.344, 7.687, 22.1], [10.369, 5.706, 18.029], [4.975, 0.686, 23.574], [3.769, 8.316, 18.749], [7.79, 4.19, 23.618], [2.976, 2.235, 19.681], [7.635, 6.136, 18.603], [1.394, 3.917, 19.896], [7.457, 9.439, 21.804], [9.409, 8.107, 17.12], [3.68, 2.432, 23.201], [8.936, 2.438, 23.182], [10.229, 7.688, 23.549], [7.788, 0.69, 23.617], [10.185, 5.937, 21.594], [3.679, 5.933, 23.199], [4.931, 9.438, 21.618], [3.712, 0.343, 19.688], [1.207, 3.349, 16.118], [2.532, 7.682, 23.618], [9.694, 0.346, 18.455], [2.532, 4.183, 23.617], [4.975, 7.684, 23.574], [1.1, 0.683, 22.082], [3.375, 2.71, 15.654], [10.468, 6.633, 16.102], [1.1, 4.183, 22.079], [3.74, 5.394, 19.087], [2.531, 0.682, 23.622], [5.58, 6.156, 19.304], [8.936, 5.937, 23.182], [3.379, 8.466, 16.49], [1.244, 7.642, 19.863], [10.23, 4.184, 23.55], [1.06, 1.346, 15.562], [10.227, 0.687, 23.55], [4.975, 4.186, 23.576], [6.256, 7.981, 19.895], [4.932, 2.44, 21.618], [6.416, 0.719, 19.838], [6.818, 9.443, 17.377], [2.935, 0.93, 16.516], [8.494, 5.606, 15.996], [2.214, 2.431, 21.804], [2.217, 9.412, 19.457], [1.099, 7.684, 22.08], [8.936, 9.437, 23.182], [6.492, 2.64, 19.105], [7.459, 5.938, 21.802], [0.508, 7.69, 12.328], [6.714, 3.659, 17.378], [7.79, 7.687, 23.616], [6.344, 4.188, 22.1], [10.185, 9.437, 21.594], [2.28, 4.655, 17.199], [1.281, 0.808, 20.048], [1.818, 7.243, 16.656], [0.366, 4.796, 15.072], [9.063, 8.077, 19.518], [8.906, 9.233, 12.294], [2.455, 0.685, 13.065], [6.65, 2.942, 14.02], [8.52, 3.049, 19.264], [4.41, 4.371, 16.858], [4.562, 3.471, 13.239], [10.256, 10.111, 16.552], [4.431, 10.216, 17.192], [5.519, 9.152, 12.898], [6.167, 4.323, 20.037], [1.868, 2.055, 17.997], [7.05, 8.564, 14.964], [9.933, 7.962, 14.59], [7.257, 7.256, 16.624], [2.212, 7.564, 10.626], [8.714, 4.243, 13.749]]}, "structure_after_r2SCAN": {"cell_angstrom": [10.5, 10.5, 29.0], "elements": "O Si Si Si O O O Si O O O O O O O Si O O Si Si O O Si O O Si O O Si O Si O Si O Si O O O Si O O O O O Si Si O O O Si O O O O Si O O Si O O O O O Si O Si O Si Si Si O O O O Hf O O O Hf Hf O Hf O Hf Hf O O Hf O O O O Hf O O O O Hf Hf O O O Hf O O Hf O O O O Hf O Hf Hf O O Hf Hf Hf O O O O O O O O O Hf O O Hf Hf Hf Hf O O O O Hf O O O O O Sr O Sr O O Lu Lu Lu O Sr O O O O Lu O Sr", "tags": "000101011001010100111011011100010111100000010000100101010111101011000101121212111112222212121112122222221121222112121211212212111121221211222111111111111111111111", "positions_angstrom": [[7.743, 0.365, 5.712], [9.655, 6.299, 8.33], [7.18, 1.645, 6.587], [8.492, 6.017, 11.073], [1.966, 5.513, 5.914], [2.707, 3.85, 9.853], [10.245, 7.582, 7.545], [2.416, 9.215, 10.452], [1.18, 10.308, 10.954], [6.762, 8.245, 5.517], [7.498, 1.3, 8.165], [9.389, 0.91, 10.43], [8.402, 5.485, 7.68], [8.671, 0.636, 15.376], [0.429, 5.288, 8.252], [8.336, 10.628, 11.352], [3.124, 0.401, 6.938], [3.268, 7.054, 7.676], [4.177, 6.735, 13.654], [1.814, 3.766, 11.18], [6.995, 6.448, 10.639], [9.973, 4.476, 5.96], [5.511, 6.047, 11.074], [5.45, 6.913, 16.959], [5.882, 6.712, 7.505], [1.687, 6.718, 11.768], [8.679, 6.853, 12.551], [7.202, 10.069, 10.299], [1.796, 0.036, 7.808], [5.55, 1.588, 6.387], [4.544, 6.226, 8.263], [2.699, 6.528, 13.03], [3.195, 3.532, 8.354], [9.374, 6.696, 9.865], [6.425, 1.666, 13.484], [6.181, 0.744, 14.813], [4.952, 1.527, 12.805], [1.057, 1.199, 8.702], [6.973, 10.341, 8.714], [4.412, 6.795, 5.378], [4.245, 4.676, 7.88], [9.366, 8.758, 5.526], [4.045, 2.17, 8.463], [5.21, 4.578, 11.533], [7.913, 9.271, 6.106], [8.308, 4.665, 6.283], [7.144, 5.593, 5.479], [2.264, 9.379, 8.854], [2.576, 3.35, 12.53], [2.872, 6.86, 6.098], [5.365, 10.351, 8.356], [4.613, 6.512, 9.823], [7.734, 9.245, 7.755], [3.604, 9.74, 11.362], [6.051, 6.814, 5.893], [0.806, 2.47, 11.013], [7.751, 3.126, 6.257], [9.654, 8.116, 12.881], [4.629, 5.436, 14.489], [4.661, 3.042, 18.12], [5.165, 7.034, 12.37], [1.903, 3.441, 7.342], [8.742, 4.518, 11.429], [0.908, 4.65, 6.82], [1.157, 5.242, 11.368], [7.317, 10.315, 15.534], [0.64, 10.018, 6.837], [0.274, 8.526, 6.346], [4.538, 0.976, 7.505], [0.48, 1.101, 10.215], [1.712, 7.989, 5.708], [7.522, 0.978, 12.463], [3.0, 10.184, 14.923], [2.386, 6.381, 21.434], [10.471, 2.411, 18.647], [10.359, 2.886, 21.227], [10.239, 3.505, 16.88], [2.387, 9.882, 21.437], [1.963, 6.117, 18.512], [5.547, 10.09, 18.689], [1.956, 10.152, 17.244], [8.739, 4.922, 17.484], [4.339, 8.036, 14.564], [3.852, 9.88, 22.834], [6.517, 1.137, 21.732], [7.632, 2.888, 21.435], [5.104, 6.386, 21.25], [6.517, 8.135, 21.733], [10.502, 6.068, 17.786], [5.147, 1.134, 23.207], [3.922, 8.703, 18.523], [7.963, 4.637, 23.251], [3.111, 2.685, 19.319], [7.767, 6.524, 18.273], [1.593, 4.34, 19.525], [7.629, 9.887, 21.437], [9.57, 8.442, 16.839], [3.852, 2.88, 22.834], [9.109, 2.885, 22.815], [10.402, 8.136, 23.182], [7.961, 1.138, 23.25], [10.358, 6.384, 21.227], [3.851, 6.38, 22.832], [5.104, 9.886, 21.251], [3.859, 0.779, 19.342], [1.406, 3.684, 15.735], [2.704, 8.13, 23.25], [9.897, 0.727, 18.024], [2.704, 4.63, 23.25], [5.148, 8.132, 23.207], [1.273, 1.13, 21.715], [3.57, 3.037, 15.35], [10.645, 6.936, 15.857], [1.272, 4.63, 21.712], [3.928, 5.745, 18.707], [2.704, 1.13, 23.255], [5.743, 6.575, 18.989], [9.109, 6.384, 22.815], [3.556, 8.765, 16.282], [1.388, 8.074, 19.526], [10.403, 4.632, 23.183], [1.238, 1.653, 15.198], [10.4, 1.135, 23.183], [5.148, 4.634, 23.208], [6.438, 8.389, 19.575], [5.105, 2.887, 21.251], [6.583, 1.127, 19.501], [6.998, 9.788, 17.1], [3.098, 1.24, 16.209], [8.69, 5.967, 15.714], [2.387, 2.879, 21.436], [2.361, 9.846, 19.143], [1.272, 8.131, 21.712], [9.108, 9.885, 22.815], [6.64, 3.034, 18.773], [7.631, 6.386, 21.435], [0.522, 7.724, 12.168], [6.859, 4.074, 17.053], [7.962, 8.135, 23.249], [6.517, 4.636, 21.733], [10.358, 9.885, 21.227], [2.423, 4.985, 16.854], [1.437, 1.249, 19.684], [1.993, 7.522, 16.573], [0.552, 5.176, 14.765], [9.25, 8.371, 19.21], [9.014, 9.428, 12.171], [2.457, 0.88, 12.873], [6.693, 3.188, 13.832], [8.682, 3.39, 18.89], [4.58, 4.755, 16.618], [4.552, 3.648, 13.239], [10.423, 10.384, 16.151], [4.587, 10.532, 16.909], [5.549, 9.423, 12.72], [6.348, 4.736, 19.68], [2.025, 2.434, 17.616], [7.226, 8.931, 14.669], [10.138, 8.335, 14.401], [7.422, 7.612, 16.311], [2.303, 7.596, 10.573], [8.801, 4.387, 13.726]]}, "run_times": ["melt and quench of 2 cells with the learned potential PET-MAD, 64 runs (162 atoms): 1,963 to 6,374 s each on 4 vCPUs (AMD EPYC, Intel Xeon).", "r²SCAN relaxation, 128 runs (162 atoms): 132 to 959 s each on 16 vCPUs (AMD EPYC, Intel Xeon).", "HSE06 single point, 4 runs (162 atoms): 443 to 1,154 s each on 16 vCPUs (AMD EPYC, Intel Xeon)."]}